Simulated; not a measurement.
{"material": "P6₃/mmc C(0001) on Pm-3m YPt₃(111)", "family": "joints between two conductors", "design": {"substrate": "YPt3", "film": "C P6_3/mmc", "fit": 1}, "method": "One abrupt interface between two stoichiometric slabs in vacuum, at 0 K, with the film strained to the substrate. Indices are on the axes of each space group's standard setting. Each crystal was relaxed beforehand in r²SCAN+rVV10 in VASP. The learned potential PET-MAD ranked its faces and endings, and with D3 chose the arrangement, and but for magnetic metals and some other magnets set the film's thinning and inner displacements and each slab's far face, which DFT holds as they are. r²SCAN+rVV10 in our DFT code (PAW, 480 eV, dipole correction) relaxed up to 6 Å on each side of the interface, and the same atoms of each slab alone, for up to three pairs of endings. The values are those of the pair with the highest work of separation less the cost of its two cuts, which is the potential's less what the bare slabs gain in DFT.", "check_against_measurements": {"summary": "The works were compared with published values for 30 pairs. The 6 pairs of solid elements, whose values rest on estimated surface energies, were 0.27 J/m² off (root mean square), but the 24 of a metal on a carbide, nitride or boride, mostly measured as liquid drops and then raised by 28% (the median by which the solid metals' calculated surface energies exceed their liquids' measured surface tensions), were 1.3 J/m² too high on average, and their differences hardly beat predicting none (1.15 against 1.26 J/m²). The work functions of 41 faces, nearly all of elements, were 0.31 eV off, and 0.11 eV too low on average. Works between other compounds, and the distance, are unchecked. About a fifth of the library was added after this comparison: most of its magnets, ordered alloys and semimetals, every crystal of over 24 atoms, and those with Pr, Nd or a noble gas.", "properties": {"work of separation": {"bar": "missed, with an error in a change of 1.18 J/m², against a bar of 0.45 and 1.44 for predicting no change", "least_change_taken_as_resolved": "1.45 J/m²"}, "contact potential": {"bar": "missed, with an error in a change of 0.41 eV, against a bar of 0.30 and 0.82 for predicting no change", "least_change_taken_as_resolved": "0.45 eV"}}}, "warnings": ["Nothing tests how far the two crystals would react in time, or whether this interface could be grown. Other faces, endings or oxygen contents can give very different values."], "caution": "Some of these results are doubtful; see the notes after them.", "substrate": {"formula": "YPt3", "space_group": "Pm-3m", "lattice_lengths_A": [4.088, 4.088, 4.088], "face": "(111)", "cells_in_the_ending": 1, "outer_planes_before_relaxing": "YPt₃, YPt₃ at 2.4 Å", "on_the_relaxed_bare_face": "each element's outermost atom lies at a depth of 0.0 Å for Y and 0.2 Å for Pt", "bare_work_function_eV": 4.4}, "film": {"formula": "C", "space_group": "P6_3/mmc", "lattice_lengths_A": [2.456, 2.456, 6.64], "face": "(0001)", "cells_in_the_ending": 1, "outer_planes_before_relaxing": "C₂, C₂ at 3.3 Å", "note": "The lattice lengths are the unstrained crystal's, and the bare levels the strained film's.", "bare_work_function_eV": 4.46}, "fit": "16 cells of C(0001) on 3 of YPt₃(111), with [2-1-10] along [1-21], in 86.8 Å² and 188 atoms; the film is strained by +1.9% and +1.9% in the plane and +0.4% along its normal", "values": {"work_of_separation_J_per_m2": 0.6, "shortest_distance_across_A": 2.86, "contact_potential_eV": 0.06}, "standard_errors": {"contact_potential_eV": 0.18}, "definitions": {"work_of_separation_J_per_m2": "The energy to part the interface into two relaxed slabs, with the film still strained.", "shortest_distance_across_A": "The shortest distance between an atom of the substrate and one of the film.", "contact_potential_eV": "The film's work function less the substrate's, on the bare faces that join.", "standard_errors": "Rough allowances for tied endings, a field in a slab, charge in r²SCAN's bands or a semimetal's gap on the k-mesh. They aren't statistical, and leave out the method's own error."}, "search": ["the learned potential PET-MAD, with D3's dispersion, relaxed 32 placings, and has a work of separation of 0.62 J/m² for this one", "YPt₃ ends, before relaxing and in one cell of its face, in YPt₃, YPt₃ at 2.4 Å", "C ends, before relaxing and in one cell of its face, in C₂, C₂ at 3.3 Å"], "other_endings": [], "bonding": "shortest distance across 2.86 Å (C–Y, the film's atom first); contacts within 1.17 times their covalent radii and 0.7 Å of both atoms' shortest: C–Y 9.2 per nm² at 2.86–3.04 Å", "structure": {"cell_A": [[0.0, 10.014, 0.0], [-8.672, -5.007, 0.0], [0.0, 0.0, 38.4]], "symbols": "Y Pt Pt Pt Y Pt Pt Pt Y Pt Pt Pt Y Pt Pt Pt Y Pt Pt Pt Y Pt Pt Pt Y Pt Pt Pt Y Pt Pt Pt Y Pt Pt Pt Y Pt Pt Pt Y Pt Pt Pt Y Pt Pt Pt Y Pt Pt Pt Y Pt Pt Pt Y Pt Pt Pt C C C C C C C C C C C C C C C C C C C C C C C C C C C C C C C C C C C C C C C C C C C C C C C C C C C C C C C C C C C C C C C C C C C C C C C C C C C C C C C C C C C C C C C C C C C C C C C C C C C C C C C C C C C C C C C C C C C C C C C C C C C C C C C C", "substrate_atoms": 60, "positions_from_the_learned_potential_A": [[-5.78, 3.34, 7.66], [-1.43, 0.83, 7.88], [-2.89, 3.36, 7.89], [-4.35, 0.83, 7.88], [-5.78, 0.0, 10.2], [-4.36, 2.52, 10.19], [-2.89, -0.02, 10.19], [-7.21, 2.52, 10.19], [-2.89, 1.67, 12.54], [-7.23, 4.17, 12.54], [-5.78, 1.67, 12.54], [-4.34, 4.17, 12.54], [-5.78, 3.33, 14.87], [-1.42, 0.82, 14.88], [-2.89, 3.36, 14.88], [-4.36, 0.82, 14.89], [-5.78, -0.0, 17.51], [-4.32, 2.5, 17.15], [-2.89, 0.01, 17.15], [-7.23, 2.5, 17.15], [-0.0, 3.34, 7.66], [-4.33, 5.84, 7.88], [-5.78, -1.65, 7.89], [-7.24, -4.17, 7.88], [-8.67, -5.0, 10.2], [-7.25, -2.49, 10.19], [-5.78, 4.99, 10.19], [-1.43, 2.52, 10.19], [-5.78, -3.34, 12.54], [-1.45, 4.17, 12.54], [0.0, 1.67, 12.54], [-7.23, -0.83, 12.54], [-8.67, -1.67, 14.87], [-4.31, 5.83, 14.88], [-5.78, -1.64, 14.89], [-7.25, -4.18, 14.88], [-8.67, 5.01, 17.4], [-7.21, -2.51, 17.15], [-5.78, 5.01, 17.13], [-1.44, 2.5, 17.13], [-2.89, -1.67, 7.66], [-7.22, 0.83, 7.88], [-0.0, 8.36, 7.89], [-1.46, 5.84, 7.88], [-2.89, 5.01, 10.2], [-1.46, 7.52, 10.19], [-0.0, 4.99, 10.19], [-4.32, -2.49, 10.19], [0.0, 6.68, 12.54], [-4.34, -0.83, 12.54], [-2.89, 6.68, 12.54], [-1.45, 9.18, 12.54], [-2.89, -1.67, 14.87], [-7.2, 0.82, 14.89], [-8.67, 3.36, 14.88], [-1.46, 5.83, 14.88], [-2.89, 5.0, 17.4], [-1.44, 7.51, 17.13], [-8.66, 0.01, 17.15], [-4.34, -2.51, 17.15], [-6.4, 6.26, 30.74], [-5.67, -2.5, 30.74], [-6.39, 6.28, 27.22], [-4.94, 6.28, 27.22], [-6.42, 6.26, 23.72], [-5.7, -2.5, 23.71], [-6.49, 6.24, 20.24], [-5.05, 6.24, 20.24], [-6.4, -1.25, 30.74], [-5.67, 0.01, 30.74], [-6.39, -1.23, 27.22], [-4.94, -1.23, 27.22], [-6.43, -1.25, 23.71], [-5.7, 0.0, 23.71], [-6.49, -1.27, 20.21], [-5.04, -1.27, 20.21], [-6.4, 1.26, 30.74], [-5.67, 2.51, 30.74], [-6.39, 1.27, 27.22], [-4.94, 1.27, 27.22], [-6.42, 1.26, 23.7], [-5.7, 2.51, 23.71], [-6.49, 1.24, 20.21], [-5.04, 1.23, 20.22], [-6.4, 3.76, 30.74], [-5.67, 5.01, 30.74], [-6.39, 3.78, 27.22], [-4.94, 3.78, 27.22], [-6.43, 3.76, 23.71], [-5.7, 5.01, 23.72], [-6.48, 3.74, 20.23], [-5.04, 3.74, 20.24], [-4.23, 7.52, 30.74], [-3.51, -1.25, 30.74], [-4.22, 7.53, 27.22], [-2.78, 7.53, 27.22], [-4.26, 7.52, 23.7], [-3.53, -1.25, 23.71], [-4.32, 7.49, 20.23], [-2.87, 7.49, 20.24], [-4.23, 0.01, 30.74], [-3.51, 1.26, 30.74], [-4.22, 0.02, 27.22], [-2.78, 0.02, 27.22], [-4.26, 0.0, 23.71], [-3.53, 1.26, 23.72], [-4.31, -0.02, 20.21], [-2.87, -0.02, 20.22], [-4.23, 2.51, 30.74], [-3.51, 3.76, 30.74], [-4.22, 2.52, 27.22], [-2.78, 2.52, 27.22], [-4.26, 2.51, 23.71], [-3.54, 3.76, 23.72], [-4.32, 2.49, 20.23], [-2.88, 2.48, 20.24], [-4.23, 5.01, 30.74], [-3.51, 6.26, 30.74], [-4.22, 5.03, 27.22], [-2.78, 5.03, 27.22], [-4.26, 5.01, 23.71], [-3.53, 6.26, 23.71], [-4.32, 4.99, 20.23], [-2.88, 4.99, 20.23], [-2.06, 8.77, 30.74], [-1.34, 0.01, 30.74], [-2.05, 8.78, 27.22], [-0.61, 8.78, 27.22], [-2.09, 8.77, 23.72], [-1.37, 0.01, 23.72], [-2.15, 8.74, 20.24], [-0.71, 8.74, 20.23], [-2.06, 1.26, 30.74], [-1.34, 2.51, 30.74], [-2.05, 1.27, 27.22], [-0.61, 1.27, 27.22], [-2.09, 1.26, 23.72], [-1.36, 2.5, 23.72], [-2.15, 1.23, 20.24], [-0.71, 1.24, 20.23], [-2.06, 3.76, 30.74], [-1.34, 5.01, 30.74], [-2.05, 3.78, 27.22], [-0.61, 3.78, 27.22], [-2.09, 3.76, 23.71], [-1.36, 5.01, 23.71], [-2.15, 3.73, 20.24], [-0.71, 3.74, 20.24], [-2.06, 6.26, 30.74], [-1.34, 7.52, 30.74], [-2.05, 6.28, 27.22], [-0.61, 6.28, 27.22], [-2.09, 6.27, 23.71], [-1.36, 7.51, 23.7], [-2.15, 6.24, 20.24], [-0.7, 6.24, 20.24], [-8.56, 5.01, 30.74], [-7.84, -3.75, 30.74], [-8.56, 5.03, 27.22], [-7.11, 5.03, 27.22], [-8.6, 5.01, 23.72], [-7.87, -3.75, 23.72], [-8.66, 4.99, 20.23], [-7.21, 4.99, 20.23], [-8.56, -2.5, 30.74], [-7.84, -1.25, 30.74], [-8.56, -2.48, 27.22], [-7.11, -2.48, 27.22], [-8.6, -2.5, 23.72], [-7.87, -1.25, 23.72], [-8.65, -2.52, 20.24], [-7.21, -2.52, 20.21], [-8.56, 0.01, 30.74], [-7.84, 1.26, 30.74], [-8.56, 0.02, 27.22], [-7.11, 0.02, 27.22], [-8.59, 0.01, 23.69], [-7.86, 1.26, 23.7], [-8.65, -0.02, 20.22], [-7.21, -0.02, 20.21], [-8.56, 2.51, 30.74], [-7.84, 3.76, 30.74], [-8.56, 2.52, 27.22], [-7.11, 2.52, 27.22], [-8.59, 2.51, 23.7], [-7.87, 3.76, 23.72], [-8.65, 2.48, 20.23], [-7.21, 2.49, 20.22]], "relaxed_positions_A": [[-5.78, 3.34, 7.66], [-1.43, 0.83, 7.88], [-2.89, 3.36, 7.89], [-4.35, 0.83, 7.88], [-5.78, 0.0, 10.2], [-4.36, 2.52, 10.19], [-2.89, -0.02, 10.19], [-7.21, 2.52, 10.19], [-2.89, 1.67, 12.54], [-7.23, 4.17, 12.54], [-5.78, 1.67, 12.54], [-4.34, 4.17, 12.54], [-5.77, 3.33, 14.87], [-1.43, 0.81, 14.89], [-2.89, 3.36, 14.89], [-4.37, 0.81, 14.91], [-5.78, -0.01, 17.65], [-4.32, 2.49, 17.15], [-2.89, -0.01, 17.15], [-7.22, 2.49, 17.15], [-0.0, 3.34, 7.66], [-4.33, 5.84, 7.88], [-5.78, -1.65, 7.89], [-7.24, -4.17, 7.88], [-8.67, -5.0, 10.2], [-7.25, -2.49, 10.19], [-5.78, 4.99, 10.19], [-1.43, 2.52, 10.19], [-5.78, -3.34, 12.54], [-1.45, 4.17, 12.54], [0.0, 1.67, 12.54], [-7.23, -0.83, 12.54], [-8.66, -1.68, 14.87], [-4.31, 5.83, 14.89], [-5.78, -1.63, 14.91], [-7.25, -4.19, 14.89], [-8.67, 5.0, 17.46], [-7.21, -2.52, 17.15], [-5.77, 4.99, 17.13], [-1.43, 2.5, 17.13], [-2.89, -1.67, 7.66], [-7.22, 0.83, 7.88], [-0.0, 8.36, 7.89], [-1.46, 5.84, 7.88], [-2.89, 5.01, 10.2], [-1.46, 7.52, 10.19], [-0.0, 4.99, 10.19], [-4.32, -2.49, 10.19], [0.0, 6.68, 12.54], [-4.34, -0.83, 12.54], [-2.89, 6.68, 12.54], [-1.45, 9.18, 12.54], [-2.88, -1.68, 14.87], [-7.2, 0.81, 14.9], [-8.66, 3.36, 14.89], [-1.46, 5.81, 14.89], [-2.89, 5.0, 17.45], [-1.43, 7.5, 17.13], [-8.66, -0.01, 17.15], [-4.33, -2.51, 17.15], [-6.41, 6.31, 30.51], [-5.68, -2.45, 30.51], [-6.4, 6.32, 26.99], [-4.95, 6.32, 26.99], [-6.39, 6.37, 23.63], [-5.66, -2.39, 23.63], [-6.5, 6.18, 20.31], [-5.06, 6.18, 20.31], [-6.41, -1.2, 30.51], [-5.68, 0.05, 30.51], [-6.4, -1.19, 26.99], [-4.95, -1.19, 26.99], [-6.39, -1.14, 23.63], [-5.66, 0.11, 23.63], [-6.5, -1.33, 20.29], [-5.06, -1.33, 20.29], [-6.41, 1.3, 30.51], [-5.68, 2.55, 30.51], [-6.4, 1.32, 26.99], [-4.95, 1.32, 26.99], [-6.38, 1.36, 23.63], [-5.66, 2.61, 23.63], [-6.5, 1.18, 20.3], [-5.05, 1.18, 20.3], [-6.41, 3.8, 30.51], [-5.68, 5.06, 30.51], [-6.4, 3.82, 26.99], [-4.95, 3.82, 26.99], [-6.38, 3.87, 23.63], [-5.66, 5.12, 23.63], [-6.5, 3.68, 20.32], [-5.06, 3.67, 20.32], [-4.24, 7.56, 30.51], [-3.52, -1.2, 30.51], [-4.23, 7.57, 26.99], [-2.79, 7.57, 26.99], [-4.21, 7.62, 23.63], [-3.49, -1.14, 23.63], [-4.33, 7.43, 20.3], [-2.89, 7.44, 20.32], [-4.24, 0.05, 30.51], [-3.52, 1.3, 30.51], [-4.23, 0.06, 26.99], [-2.79, 0.06, 26.99], [-4.22, 0.11, 23.63], [-3.49, 1.36, 23.63], [-4.33, -0.08, 20.3], [-2.89, -0.08, 20.3], [-4.24, 2.55, 30.51], [-3.52, 3.8, 30.51], [-4.23, 2.57, 26.99], [-2.79, 2.57, 26.99], [-4.22, 2.62, 23.63], [-3.49, 3.87, 23.63], [-4.33, 2.43, 20.31], [-2.88, 2.43, 20.31], [-4.24, 5.06, 30.51], [-3.52, 6.31, 30.51], [-4.23, 5.07, 26.99], [-2.79, 5.07, 26.99], [-4.21, 5.12, 23.63], [-3.49, 6.37, 23.63], [-4.34, 4.93, 20.32], [-2.89, 4.93, 20.32], [-2.07, 8.81, 30.51], [-1.35, 0.05, 30.51], [-2.06, 8.83, 26.99], [-0.62, 8.83, 26.99], [-2.05, 8.88, 23.63], [-1.33, 0.11, 23.63], [-2.16, 8.68, 20.32], [-0.72, 8.68, 20.31], [-2.07, 1.3, 30.51], [-1.35, 2.55, 30.51], [-2.06, 1.32, 26.99], [-0.62, 1.32, 26.99], [-2.05, 1.36, 23.63], [-1.33, 2.61, 23.63], [-2.17, 1.17, 20.31], [-0.72, 1.18, 20.32], [-2.07, 3.8, 30.51], [-1.35, 5.06, 30.51], [-2.06, 3.82, 26.99], [-0.62, 3.82, 26.99], [-2.05, 3.87, 23.63], [-1.33, 5.12, 23.63], [-2.16, 3.68, 20.32], [-0.71, 3.68, 20.33], [-2.07, 6.31, 30.51], [-1.35, 7.56, 30.51], [-2.06, 6.32, 26.99], [-0.62, 6.32, 26.99], [-2.05, 6.37, 23.63], [-1.33, 7.62, 23.63], [-2.17, 6.19, 20.32], [-0.72, 6.18, 20.31], [-8.57, 5.06, 30.51], [-7.85, -3.71, 30.51], [-8.57, 5.07, 26.99], [-7.12, 5.07, 26.99], [-8.55, 5.12, 23.63], [-7.83, -3.64, 23.63], [-8.67, 4.94, 20.32], [-7.22, 4.93, 20.32], [-8.57, -2.45, 30.51], [-7.85, -1.2, 30.51], [-8.57, -2.44, 26.99], [-7.12, -2.44, 26.99], [-8.55, -2.39, 23.63], [-7.83, -1.14, 23.63], [-8.67, -2.58, 20.33], [-7.23, -2.59, 20.3], [-8.57, 0.05, 30.51], [-7.85, 1.3, 30.51], [-8.57, 0.06, 26.99], [-7.12, 0.06, 26.99], [-8.56, 0.11, 23.63], [-7.83, 1.36, 23.63], [-8.67, -0.07, 20.3], [-7.23, -0.08, 20.29], [-8.57, 2.55, 30.51], [-7.85, 3.8, 30.51], [-8.57, 2.57, 26.99], [-7.12, 2.57, 26.99], [-8.55, 2.62, 23.63], [-7.83, 3.87, 23.63], [-8.67, 2.43, 20.31], [-7.22, 2.43, 20.3]], "largest_force_eV_per_A": 0.173}, "notes_on_the_results": {"warnings": ["C has few states at its Fermi level, which its faces, strain or doping can therefore move, and it's calculated without spin–orbit coupling. On this k-mesh its slab shows a gap of 0.36 eV, within which that level is unsure, and the standard errors allow half of it."]}, "run_times": ["structure search with the learned potential PET-MAD and D3 (188 atoms): 655 s on 16 vCPUs (Intel Xeon).", "r²SCAN+rVV10 relaxation of a slab in our DFT code, 3 runs (60 to 188 atoms): 40 to 724 s each on 16 vCPUs (AMD EPYC).", "r²SCAN+rVV10 single point of a slab in our DFT code (188 atoms): 347 s on 60 vCPUs (Intel Xeon).", "r²SCAN+rVV10 single point of a slab in our DFT code, 2 runs (60 to 128 atoms): 101 to 152 s each on 16 vCPUs (AMD EPYC)."]}